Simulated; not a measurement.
{"formula": "CoBr2", "space_group": "P-3m1", "property": "relaxed structure and ground state", "method": {"name": "revPBE+D3", "program": "dft", "in_general": "The crystal is relaxed with density functional theory in a plane-wave PAW code, using revPBE+D3, with spin. That is revPBE, a GGA functional, with the D3(BJ) correction for dispersion forces. DFT starts from a learned potential's guess (PET-MAD or PET-OMat) where that lies near the starting structure, and from the starting structure too where the guess goes far. A few collinear magnetic orders are tried wherever a moment survives, and the relaxation keeps the starting symmetry unless such an order lowers it. All this is at 0 K, for perfectly ordered crystals, without zero-point energy, spin–orbit coupling or a Hubbard U."}, "caution": "Some of these results are doubtful; see the notes after them.", "values": {"volume_Å3_per_atom": 23.29, "density_g_per_cm3": 5.2, "formation_energy_eV_per_atom": -0.317, "band_gap_eV": 0.42, "least_direct_gap_eV": 0.45, "magnetic_order": "antiferromagnetic", "net_spin_moment_μB_per_formula_unit": 0.0, "largest_atomic_spin_moment_μB": 2.46}, "structure": {"cell": {"a": 3.69, "c": 5.925}, "sites": [["Co", "1a", 0, 0, 0], ["Br", "2d", "1/3", "2/3", 0.2432]], "relaxed_in": "revPBE+D3", "starting_structure": "a calculated one from the Materials Project", "before_relaxation": {"space_group": "P-3m1", "cell": {"a": 3.743, "c": 6.413}, "sites": [["Co", "1a", 0, 0, 0], ["Br", "2d", "1/3", "2/3", 0.222]]}}, "measured": ["Measured at an unlisted temperature: a = 3.728 Å and c = 6.169 Å (Wilkinson et al., Physical Review, 1959; COD 9016149). The relaxed volume is 5.9% smaller. Only the cell is compared, since that entry's coordinates are uncertain."], "notes_on_the_results": {"notes": ["Relaxed CoBr₂: space group P-3m1, 3 atoms in the primitive cell, 23.29 Å³ per atom, 5.20 g/cm³", "Neighbours: Co has 6 Br at 2.57 Å [CoBr₆ octahedron]. Br has 3 Co at 2.57 Å. The shortest Co–Co distance is 3.69 Å.", "The strongest bonds, judged by their lengths, form layers, and the shortest contact between those is Br–Br at 3.71 Å.", "Formation energy: −0.317 eV per atom, from ferromagnetic hcp Co (space group P6_3/mmc) and solid Br₂ (space group Cmce).", "D3's coefficients for Co aren't steady in this crystal. As its lengths go from 85% to 102%, their change moves D3's energy by 57 meV per atom, by the program s-dftd3. In our tests of HSE06+D3, crystals in which it moved by over 8 meV per atom typically came out 2% larger in volume than in r²SCAN+rVV10, and others 3% smaller. So this cell and its energy may be false.", "Magnetism: antiferromagnetic, with no net moment. Spins are parallel out to 3.69 Å, and opposed in all of the Co–Co pairs at 5.93 Å and in none at 6.39 Å. The spins form alternating (001) layers, 5.9 Å apart. The moments within atomic spheres, whose radii are about 0.4 of each atom's shortest bond and so grow with it, are Co ±2.46, Br ±0.17 μB.", "This is the lowest state found from 11 collinear starts. On the structure relaxed from parallel spins, rougher runs with fewer k-points give the states these energies in meV per Co, by the share of Co–Co pairs that are opposed: this order (none at 3.69 Å, all at 5.98 Å and none at 6.39 Å), −11.6; 2/3 at 3.69 Å, none at 5.98 Å and 1/3 at 6.39 Å, −2.1; parallel, 0; 2/3 at 3.69 Å, none at 5.98 Å and 2/3 at 6.39 Å, +2.2. With each relaxed and with the full k-points, this state lies 12.3 meV per Co below parallel spins. The list leaves out further states, from +4.6 up.", "Band gap (revPBE+D3): 0.42 eV, indirect. The least direct gap is 0.45 eV. That is in the zone of the magnetic cell, which is twice as large as the crystal's primitive cell and folds its bands."], "on_the_method": {"caveats": ["D3's coefficients for Co aren't steady in this crystal. As its lengths go from 85% to 102%, their change moves D3's energy by 57 meV per atom, by the program s-dftd3. In our tests of HSE06+D3, crystals in which it moved by over 8 meV per atom typically came out 2% larger in volume than in r²SCAN+rVV10, and others 3% smaller. So this cell and its energy may be false.", "D3's coefficients change steeply with this crystal's size, which may have given it a false cell, energy, modulus or magnetic order."]}}, "run_times": {"this_calculation": ["revPBE+D3 single point, 14 runs: from 1 s (3 atoms, 240 k-points, light settings) to 21 s (6 atoms, 144 k-points, spin-polarised, light settings) on 4 vCPUs (Intel Xeon), summing to 2.2 min.", "revPBE+D3 relaxation, 4 runs (3 atoms, spin-polarised): from 7 s (288 k-points, 2 steps) to 30 s (288 k-points, 11 steps) on 4 vCPUs (Intel Xeon), summing to 62 s.", "revPBE+D3 relaxation (6 atoms, 400 k-points, spin-polarised, 7 steps): 13 s on 16 vCPUs (Intel Xeon).", "revPBE+D3 single point with band energies, 2 runs (6 atoms, 400 k-points, spin-polarised): 12 s (bands at 18 k-points) and 39 s (bands at 116 k-points) on 4 vCPUs (Intel Xeon).", "s-dftd3, D3 dispersion energies at several volumes (3 atoms): 1 s on 4 vCPUs (AMD EPYC).", "Together these used 20 vCPU-minutes."]}}